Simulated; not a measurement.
{"formula": "Bi3RuO7", "space_group": "C222_1", "property": "surface energy and band edges", "of": {"face": "(0 0 1)", "terminations": ["Bi2O3, with 2 O at 1.61 Å beneath it as cut", "2 O, with BiRu at 0.27 Å beneath it as cut"]}, "method": {"name": "r²SCAN on a slab", "program": "dft", "known_error": "Magnets with a gap are untested, and on ten faces of other crystals ionisation energies were on average 0.8 eV too low in r²SCAN and 0.4 eV off in HSE06, and up to 1.7 and 1.1 too low."}, "notes": ["The slab was started in the crystal's magnetic order, and no other was tried at the face.", "The moments are sizes, for each element's outermost atoms, however deep those lie. Each is within a sphere whose radius is about 0.4 of its atom's shortest bond, so a change in that bond at the face changes the value by that alone.", "The cut breaks 14.4 Bi–O (2.26 to 2.55 Å) and 2.4 Ru–O (1.96 Å) bonds per nm², for the two new faces together.", "The slab's two sides differ, so its energy and stress are their means, and any pair of numbers is in the order of the terminations.", "The slab's atoms weren't shaken in DFT, so any distortion that orders the orbitals at the face may have been missed. In our tests with a U on six faces whose ions have a choice of orbitals, shaking lowered two surface energies, by 12 and 23%.", "The slab is bare and stoichiometric. A learned potential (PET-OMat) chose its cut and starting positions, from which r²SCAN relaxed it, with its middle held. A reconstruction may have been missed.", "The remaining notes are on the crystal's structure and ground state.", "The magnetic orders were compared without spin–orbit coupling, which is strong on Ru, and can change which is lowest.", "r²SCAN can choose the wrong magnetic order, or give one to a crystal that really has none."], "caution": "Some of these results are doubtful; see the notes after them.", "values": {"mean_surface_energy_J_per_m2": 0.53, "ionisation_energy_eV": [4.34, 5.32], "electron_affinity_eV": [3.97, 4.95], "mean_tensile_surface_stress_averaged_over_directions_N_per_m": 0.2, "outer_atoms_move_out_from_slab_middle_A": [{"Bi": -0.15, "O": {"least": -0.41, "greatest": -0.04}}, {"O": -0.09}], "moment_within_spheres_of_topmost_atoms_μB": [{"Ru": 1.32}, {"Ru": 1.26}], "their_moment_within_spheres_in_the_crystal_μB": [{"Ru": 1.32}, {"Ru": 1.32}]}, "structure": {"cell": {"a": 7.784, "b": 10.733, "c": 7.5}, "sites": [["Bi", "4a", 0.0438, 0, 0], ["Bi", "8c", 0.2354, 0.2629, 0.7585], ["Ru", "4a", 0.5012, 0, 0], ["O", "4b", 0, 0.1358, 0.25], ["O", "4b", 0, 0.5527, 0.25], ["O", "4b", 0, 0.862, 0.25], ["O", "8c", 0.1684, 0.3715, 0.0389], ["O", "8c", 0.1983, 0.3816, 0.4671]], "relaxed_in": "r²SCAN", "starting_structure": "a calculated one from the Alexandria database", "slab": {"atoms": 132, "thickness_A": 22.5, "surface_cell": {"a": 7.78, "b": 10.73, "gamma": 90.0}}}, "ground_state": {"method": "r²SCAN", "program": "dft", "energy_above_hull_meV_per_atom": 14, "magnetic_order": "antiferromagnetic"}, "notes_on_the_results": {"notes": ["The surface energy isn't converged with thickness, or else the two slabs' spins or orbitals are in different states: a thinner slab gives 0.58 J/m².", "A calculation of the band edges in HSE06 failed.", "The surface stress isn't converged with thickness: a thinner slab gives 0.6 N/m.", "The values leave out spin–orbit coupling, which takes the crystal's gap from 0.38 to 0.31 eV, and can move both band edges.", "Another cut of this face, which the learned potential puts about as low or lower, wasn't calculated to the end or failed a check.", "The remaining notes are on the crystal's structure and ground state.", "The ground state's band edges weren't searched for again with spin–orbit coupling, so its gap with that may be too wide.", "Without a U, the gap in r²SCAN of a compound with moments on an open d shell can be several times too narrow."]}, "run_times": {"this_property": ["The learned potential PET-OMat, first guess at the structure, which DFT may not use (44 atoms): 11 s on 4 vCPUs (AMD EPYC).", "The learned potential PET-OMat, screening and relaxations of candidate slabs, 6 runs: from 10 s (at most 96 atoms) to 10 min (at most 200 atoms, 8 faces) on 16 vCPUs, summing to 25 min.", "r²SCAN single point, 14 runs (spin-polarised): from 47 s (44 atoms, 60 k-points) to 13 min (132 atoms, 12 k-points, cell with vacuum) on 16 vCPUs (AMD EPYC), summing to 60 min.", "r²SCAN single point, 8 runs (spin-polarised, cell with vacuum): from 8.5 min (220 atoms, 9 k-points) to 95 min (220 atoms, 25 k-points) on 32 vCPUs, summing to 4.2 h.", "r²SCAN relaxation in a fixed cell, 8 runs (spin-polarised, cell with vacuum): from 4.0 min (88 atoms, 6 k-points, 8 steps) to 17 min (132 atoms, 6 k-points, 17 steps) on 16 vCPUs (AMD EPYC), summing to 73 min.", "r²SCAN relaxation in a fixed cell, 2 runs (spin-polarised, cell with vacuum): 9.2 min (132 atoms, 15 k-points, 6 steps) and 20 min (220 atoms, 6 k-points, 12 steps) on 32 vCPUs (AMD EPYC).", "r²SCAN single point with band energies, 3 runs (spin-polarised): from 21 s (44 atoms, 18 k-points, bands at 1 k-point) to 11 min (132 atoms, 12 k-points, bands at 17 k-points, cell with vacuum) on 16 vCPUs (AMD EPYC), summing to 12 min.", "r²SCAN single point with band energies, 2 runs (spin-polarised, cell with vacuum): 17 min (220 atoms, 9 k-points, bands at 14 k-points) and 35 min (132 atoms, 40 k-points, bands at 17 k-points) on 32 vCPUs.", "HSE06 single point with band energies (44 atoms, 18 k-points, bands at 6 k-points, spin-polarised): 3.2 min on 32 vCPUs (AMD EPYC).", "HSE06 single point, unfinished (88 atoms, 6 k-points, spin-polarised, cell with vacuum): 5.0 h on 32 vCPUs (AMD EPYC).", "Together these used 385 vCPU-hours.", "These runs were for 6 cuts of its faces together."]}}